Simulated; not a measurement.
{"formula": "KNa2O(OH)", "space_group": "I4mm", "property": "refractive index and optical absorption", "method": {"name": "r²SCAN by independent particles, moved to HSE06's gap, without excitons, local fields, phonons or spin–orbit coupling", "program": "dft", "known_error": "In our tests on 54 crystals with direct gaps over 1.2 eV, it missed the refractive index measured below the gap by 3% on average, while Abbe numbers were about a quarter too high, and absorption near the edge was often only half the measured."}, "notes": ["The onsets share the error of HSE06's gap. In our tests on 150 semiconductors to which it gave 1 to 4 eV, HSE06 missed the measured gap by 0.3 eV on average, and was up to about 1 eV too narrow in ionic ones.", "The remaining notes are on the crystal's structure and ground state.", "The gap in r²SCAN is typically 20 to 30% too narrow, by our tests."], "structure": {"cell": {"a": 3.901, "c": 10.448}, "sites": [["K", "2a", 0, 0, 0], ["Na", "4b", 0, 0.5, 0.2416], ["O", "2a", 0, 0, 0.364], ["O", "2a", 0, 0, 0.6302], ["H", "2a", 0, 0, 0.4601]], "relaxed_in": "r²SCAN", "starting_structure": "a calculated one, made by putting other elements into a structure from the Materials Project or the Crystallography Open Database and relaxing it with the learned potential PET-OMat"}, "values": {"refractive_index_at_long_wavelengths": 1.61, "electronic_permittivity": 2.58, "refractive_index_at_589_nm": 1.64, "refractive_index_at_589_nm_by_polarisation": {"across c": 1.62, "along c": 1.67}, "birefringence_at_long_wavelengths": 0.048, "birefringence_at_589_nm": 0.052, "abbe_number": 26, "onset_of_direct_absorption_at_1_per_μm_eV": 3.93, "onset_above_band_gap_eV": 0.08, "onset_of_direct_absorption_at_10_per_μm_eV": 4.96, "direct_absorption_at_589_nm_per_μm": 0, "efficiency_of_an_ideal_solar_cell_0.5_μm_thick_by_direct_absorption_percent": 0.1}, "ground_state": {"method": "r²SCAN", "program": "dft", "energy_above_hull_meV_per_atom": 41, "magnetic_order": "none"}, "notes_on_the_results": {"notes": ["Every transition is moved up by 0.89 eV, which makes the least direct gap 3.89 eV, as in HSE06. The band gap in HSE06 is 3.84 eV, and without phonons nothing is absorbed between the two.", "The transition across r²SCAN's least direct gap, at Γ, is allowed: its Kane energy 2|p|²/m is 1.65 eV, as a mean over polarisations (2.5 across c and 0.00 along c). That is summed over the 2 transitions within about 0.03 eV of the lowest.", "Some polarisation reaches 1 per μm at 3.91 eV, and at 4.14 eV all of them do, a spread of 0.23 eV. By axis, it is first reached at 3.91 eV across c and 4.14 eV along c.", "Up to 11 eV, the mean ε₂, smoothed by 0.1 eV, has peaks of 2.1 at 7.1 eV, 2.7 at 8.1 eV and 2.1 at 9.6 eV."]}, "run_times": {"this_property": ["HSE06 single point with band energies, 2 runs (6 atoms, 147 k-points): 10 s (bands at 1 k-point) and 15 s (bands at 5 k-points) on 16 vCPUs.", "r²SCAN single point with independent-particle optics (6 atoms, 200 k-points, 100-point k-mesh for the optics, 39 bands, k·p interpolation between the k-points): 23 s on 4 vCPUs (Intel Xeon).", "r²SCAN single point with independent-particle optics (6 atoms, 200 k-points, 1 k-point for the optics, 11 empty bands): 10 s on 4 vCPUs (Intel Xeon).", "Together these used 8.9 vCPU-minutes."]}}